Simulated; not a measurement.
{"formula": "Cs2AsOF5", "space_group": "I4mm", "property": "spin–orbit splittings at the band edges", "method": {"name": "r²SCAN with spin–orbit coupling", "program": "dft", "known_error": "In our tests on 11 semiconductors with no atom heavier than tellurium, r²SCAN's split-off energies were typically 5% under the measured ones (in Carrier and Wei, arXiv:cond-mat/0403409), while its gaps are usually too narrow, and its spin splittings have had only one test against measurement (Sakano et al., arXiv:1205.3005)."}, "notes": ["The bands, and so the gap, were made self-consistent with spin–orbit coupling, with no atom moved.", "Coordinates of k are in the reciprocal axes of the conventional cell.", "The remaining notes are on the crystal's structure and ground state.", "The gap of a halide in r²SCAN is typically 25 to 35% too narrow, by our tests."], "structure": {"cell": {"a": 6.247, "c": 9.434}, "sites": [["Cs", "4b", 0, 0.5, 0], ["As", "2a", 0, 0, 0.2358], ["O", "2a", 0, 0, 0.0601], ["F", "2a", 0, 0, 0.4285], ["F", "8c", 0.2031, 0.2031, 0.2582]], "relaxed_in": "r²SCAN", "starting_structure": "a calculated one from the Alexandria database"}, "values": {"r²SCAN_gap_without_the_coupling_eV": 4.21, "r²SCAN_gap_with_the_coupling_eV": 4.21, "valence_top_at": "zone-boundary point k = (0, 0, 1)", "conduction_bottom_at": "Γ", "valence_spin_splitting_meV": 0, "conduction_spin_splitting_meV": 0, "conduction_spin_splitting_coefficient_α_eV_Å": "under 0.05"}, "ground_state": {"method": "r²SCAN", "program": "dft", "energy_above_hull_meV_per_atom": 0, "magnetic_order": "none"}, "notes_on_the_results": {"notes": ["Without the coupling, neither edge is a threefold level that lies clear of the other bands, so no split-off energy is given.", "Spins at the valence edge: the band's two branches lie within 1 meV of each other. At the zone-boundary point k = (0, 0, 1) the level is fourfold, or nearly, so no one linear coefficient describes it.", "Spins at the conduction edge: the band's two branches lie within 1 meV of each other. Near Γ they have no splitting that is linear in k, or one with a coefficient under 0.05 eV Å. The fit gives about 0.006, which is too small to be resolved here."]}, "run_times": {"this_property": ["r²SCAN+SOC single point with band energies (9 atoms, 75 k-points, with a search for the band edges over many further k-points): 28 s on 16 vCPUs (Intel Xeon)."]}}